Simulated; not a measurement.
{"formula": "Ba3AgSbO6", "space_group": "R-3c", "property": "dielectric response", "method": {"name": "r²SCAN perturbation theory, at 0 K", "program": "dft", "known_error": "In our tests against measurements, in r²SCAN, electronic permittivities under 5, in transition metals' compounds, were typically 10% off (4 crystals), and static ones under 20 were 4% off (85, mostly measured at room temperature)."}, "notes": ["The indices and the reflectance, at normal incidence, hold well below the gap and above the vibrations, and the polarisability is by Clausius and Mossotti's relation. A single permittivity is a mean over directions, and the single index and the reflectance follow from the mean electronic permittivity. The principal indices are listed lowest first, and the birefringence is their spread.", "Tensors have x along a and y in the plane of a and b, and a Born tensor is that of the atom at its site's listed position, with a row for each direction of the field.", "The listed frequencies are harmonic, at Γ and transverse, with each degenerate set given once. Stability away from Γ wasn't calculated.", "The values leave out spin–orbit coupling.", "The remaining notes are on the crystal's structure and ground state.", "r²SCAN puts Cu's and Ag's filled d levels too high, so such a compound's gap is typically 0.8 to 1.5 eV too narrow, and can close."], "structure": {"cell": {"a": 10.209, "c": 12.312}, "sites": [["Ag", "6a", 0, 0, 0.25], ["Ba", "18e", 0.3474, 0, 0.25], ["Sb", "6b", 0, 0, 0], ["O", "36f", 0.0161, 0.1686, 0.4051]], "relaxed_in": "r²SCAN", "starting_structure": "a guess, made by putting other elements into another crystal's structure, and relaxing or resizing it with learned potentials"}, "values": {"static_permittivity": 15.1, "electronic_permittivity": 4.03, "ionic_permittivity": 11.1, "refractive_index": 2.01, "principal_refractive_indices": [1.981, 1.981, 2.058], "birefringence": 0.077, "reflectance_below_the_gap": 0.112, "electronic_polarisability_Å3_per_formula_unit": 22.2, "static_permittivity_tensor": [[15.5, 0, 0], [0, 15.5, 0], [0, 0, 14.3]], "electronic_permittivity_tensor": [[3.92, 0, 0], [0, 3.92, 0], [0, 0, 4.23]], "born_charges_e": [{"site": "Ag", "mean": 1.15, "tensor": [[0.65, 0, 0], [0, 0.65, 0], [0, 0, 2.15]]}, {"site": "Ba", "mean": 2.77, "tensor": [[2.78, 0, 0], [0, 2.94, 0.37], [0, 0.34, 2.59]]}, {"site": "Sb", "mean": 4.44, "tensor": [[4.23, -0.03, 0], [0.03, 4.23, 0], [0, 0, 4.87]]}, {"site": "O", "mean": -2.32, "tensor": [[-2.06, 0.23, -0.12], [0.24, -2.42, 0.23], [-0.15, 0.3, -2.47]]}], "infrared_active_frequencies_cm-1": [53, 77, 81, 109, 112, 150, 161, 187, 238, 252, 286, 329, 336, 387, 509, 516, 533], "permittivity_that_each_adds": [0.56, 0.13, 0.43, 0.21, 0.85, 1.93, 2.28, 1.29, 0.0, 0.0, 0.04, 1.23, 1.36, 0.24, 0.06, 0.21, 0.26], "other_optical_frequencies_cm-1": [48, 84, 88, 94, 107, 117, 127, 130, 151, 156, 163, 168, 188, 190, 275, 354, 361, 374, 411, 417, 468, 497, 540, 602, 605], "highest_polar_longitudinal_frequency_cm-1": 590}, "ground_state": {"method": "r²SCAN", "program": "dft", "energy_above_hull_meV_per_atom": 0, "magnetic_order": "none"}, "notes_on_the_results": {"notes": ["Of the 11.1 that the ions add to the mean permittivity, 2.28 comes from the vibration at 161 cm⁻¹ (kinetic energy 51% Ba, 27% O and 22% Sb), 1.93 from that at 150 cm⁻¹ (53% Sb, 30% O and 17% Ba) and 1.36 from that at 336 cm⁻¹ (65% O and 34% Sb). The lowest vibration that adds 0.1 or more is at 53 cm⁻¹ (77% Ag and 12% Ba), and adds 0.56. The polar vibrations' mean frequency, weighted by what each adds and taken over inverse squares, is 135 cm⁻¹.", "The lowest optical vibration's kinetic energy is 93% Ag, and the highest one's 100% O.", "The structure's symmetry forbids piezoelectricity."]}, "run_times": {"this_property": ["r²SCAN DFPT Γ-point phonons, permittivity and Born charges with their ground state (22 atoms, 54 k-points, further k-points of its own for the field's response): 59 s on 16 vCPUs (AMD EPYC)."]}}